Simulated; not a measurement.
{"formula": "Mg3Ag4Ga2", "space_group": "C2/m", "property": "electric field gradients and quadrupole couplings", "method": {"name": "r²SCAN", "program": "dft", "known_error": "In our tests on 74 crystals, 83 quadrupole couplings of various elements lay typically 10% from the measured ones, and within 25% four times in five, though small ones can be far off."}, "notes": ["The gradients are for atoms at rest. Vzz is the tensor's principal value of largest size. A coupling is the size of eQVzz/h, for the isotope's tabulated quadrupole moment Q (Stone, IAEA, INDC(NDS)-0833, 2021). A site's number counts its element's sites in the structure's order."], "caution": "Some of these results are doubtful; see the notes after them.", "values": {"sites": {"Mg1": {"Vzz_1e21_V_per_m2": -0.47, "asymmetry": 0.19, "isotope": "25Mg", "quadrupole_coupling_size_MHz": 2.28, "highest_NQR_line_MHz": 0.678}, "Mg2": {"Vzz_1e21_V_per_m2": -0.36, "asymmetry": 0.92, "isotope": "25Mg", "quadrupole_coupling_size_MHz": 1.71, "highest_NQR_line_MHz": 0.458}, "Ag1": {"Vzz_1e21_V_per_m2": 6.03, "asymmetry": 0.24}, "Ag2": {"Vzz_1e21_V_per_m2": 6.13, "asymmetry": 0.29}, "Ga": {"Vzz_1e21_V_per_m2": 8.7, "asymmetry": 0.03, "Vzz_axis": "at 89° to its shortest bond (to Ag)", "isotope": "69Ga", "quadrupole_coupling_size_MHz": 36.0, "highest_NQR_line_MHz": 18.0}}}, "structure": {"cell": {"a": 9.954, "b": 4.543, "c": 8.521, "beta": 122.63}, "sites": [["Mg", "2a", 0, 0, 0], ["Mg", "4i", 0.3359, 0, 0.3298], ["Ag", "4i", 0.0588, 0, 0.3862], ["Ag", "4i", 0.2828, 0, 0.9376], ["Ga", "4i", 0.3876, 0, 0.7183]], "relaxed_in": "r²SCAN", "starting_structure": "a calculated one from the Alexandria database"}, "ground_state": {"method": "r²SCAN", "program": "dft", "energy_above_hull_meV_per_atom": 30, "magnetic_order": "none"}, "notes_on_the_results": {"notes": ["By Löwdin's projections, Ga's p orbital along the axis of Vzz holds 0.90 electrons, and the two across it 1.13 each on average. These counts move charge from anions to cations, so they compare only between sites with like neighbours, and to about 0.03 electron. In our tests such counts followed large changes of a gradient, but not always those of about 10%.", "At Mg1, Mg2, Ag1 and Ag2, a coarser mesh of k-points may change the gradient by up to a quarter, or by 0.04 × 10²¹ V/m² where it is small.", "Where the asymmetry is near 1, Vzz's sign and axis say little."]}, "run_times": {"this_property": ["r²SCAN single point with electric field gradients, 2 runs (9 atoms): 35 s (1,176 k-points) and 76 s (2,592 k-points) on 16 vCPUs (Intel Xeon).", "r²SCAN single point (9 atoms, 576 k-points): 36 s on 16 vCPUs (Intel Xeon).", "Together these used 39 vCPU-minutes."]}}